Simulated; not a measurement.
{"formula": "Ta5Fe4Ru", "space_group": "P4/mmm", "property": "relaxed structure and formation energy", "method": {"name": "r²SCAN", "program": "our DFT code", "known_error": "On magnetic metals in our tests, it missed measured formation enthalpies by 0.08 eV per atom and volumes by 2% on average. Its competing phases and elements may have used any of our builds. Put on one zero, their energies agreed within 0.13 meV per atom in nine of ten, but about one magnetic run in fifty ended in another state."}, "notes": ["A learned potential took the relaxation's first steps, and DFT finished it. No distortion of lower symmetry was looked for, except any that an order of spins or orbitals brings, so the crystal may be unstable against one.", "The values with spin–orbit coupling rest on a further run, with no atom moved and the spins started along c. All the others leave it out. In our tests on six compounds, our DFT code and VASP differed by 0.01 eV per atom on average in the coupling's effect on the formation energy.", "The hull is built from a list of measured and predicted phases of these elements, in the same method. Most of those were relaxed by a learned potential and then loosely by DFT, which in a few left the potential's cell as it was.", "In our tests the cohesive energies of 22 transition metals missed by 0.4 eV per atom on average, and a compound carries its elements' errors in proportion.", "The states at the Fermi level are averaged over about 0.1 eV.", "A label such as Ta1 counts that element's sites, in the structure's order.", "The formation energy is relative to bcc Ta, ferromagnetic bcc Fe and hcp Ru.", "Our list of phases has no other structure of this formula, so none was compared.", "r²SCAN puts the magnetic metals Cr, Fe and Co too low in energy beside many of their compounds, so one that has been made can seem unstable, most of all where that element is among its competing phases. In our tests, the formation energies of CoSb, Co₂P, Zr₂Co, HfCo₂, FeGe, FeSi and Cr₃Si lay about 0.1 to 0.2 eV per atom above measured ones, but those of Pt's alloys with Cr or Fe (CrPt₃, FePt, FePt₃ and Fe₃Pt) lay about as far below.", "r²SCAN can give a metal moments that are too large, or that the real one lacks, and can choose the wrong order."], "values": {"formation_energy_eV_per_atom": -0.134, "energy_above_hull_meV_per_atom": 41, "cohesive_energy_eV_per_atom": 6.61, "band_gap_eV": 0.0, "states_at_fermi_level_per_eV_per_atom": 0.57, "unenhanced_sommerfeld_coefficient_mJ_per_K2_per_mol_of_atoms": 1.35, "density_g_per_cm3": 13.91, "volume_Å3_per_atom": 14.67, "magnetic_order": "ferromagnetic", "kind_of_order_is_decided_in_this_method": true, "net_moment_μB_per_formula_unit": 4.64, "formation_energy_with_spin_orbit_eV_per_atom": -0.146, "band_gap_with_spin_orbit_eV": 0.0, "states_at_fermi_level_with_spin_orbit_per_eV_per_atom": 0.58, "dimensions_of_bonding": 3, "is_polar": false, "nearest_neighbours_Å": {"Ta–Fe": 2.63, "Ta–Ru": 2.73}, "neighbours": {"Ta1": "8 Fe at 2.66 Å and 6 Ta (2 at 3.04 and 4 at 3.08 Å)", "Ta2": "8 Fe (4 at 2.66 and 4 at 2.69 Å) and 6 Ta (1 at 3.04, 1 at 3.05 and 4 at 3.08 Å)", "Ta3": "4 Fe at 2.63 Å, 4 Ru at 2.73 Å and 6 Ta (1 at 3.05, 4 at 3.08 and 1 at 3.30 Å)", "Fe1": "8 Ta at 2.66 Å and 6 Fe (1 at 3.04, 4 at 3.08 and 1 at 3.09 Å)", "Fe2": "8 Ta (4 at 2.63 and 4 at 2.69 Å), 5 Fe (4 at 3.08 and 1 at 3.09 Å) and 1 Ru at 3.12 Å", "Ru": "8 Ta at 2.73 Å, 4 Ru at 3.08 Å and 2 Fe at 3.12 Å"}, "lowest_mixture_of_other_formulas": [{"formula": "TaFe2", "space_group": "P6_3/mmc", "share_of_atoms": 0.6, "formation_energy_eV_per_atom": -0.083, "structure_is_from": "the Materials Project"}, {"formula": "Ta3Ru", "space_group": "P4/mmm", "share_of_atoms": 0.4, "formation_energy_eV_per_atom": -0.313, "structure_is_from": "Alexandria"}], "energy_above_that_mixture_meV_per_atom": 41}, "structure": {"cell": {"a": 3.079, "c": 15.477}, "sites": [["Ta", "1a", 0, 0, 0], ["Ta", "2g", 0, 0, 0.1967], ["Ta", "2g", 0, 0, 0.3934], ["Fe", "2h", 0.5, 0.5, 0.0983], ["Fe", "2h", 0.5, 0.5, 0.2983], ["Ru", "1d", 0.5, 0.5, 0.5]], "relaxed_in": "r²SCAN", "before_relaxation": {"source": "a calculated one from the Alexandria database", "space_group": "P4/mmm", "cell": {"a": 3.087, "c": 15.504}, "sites": [["Ta", "1a", 0, 0, 0], ["Ta", "2g", 0, 0, 0.1962], ["Ta", "2g", 0, 0, 0.3923], ["Fe", "2h", 0.5, 0.5, 0.0978], ["Fe", "2h", 0.5, 0.5, 0.2972], ["Ru", "1d", 0.5, 0.5, 0.5]]}}, "run_times": {"relaxation_and_ground_state": ["The learned potential PET-OMat, first guess at the structure, which DFT may not use (10 atoms): 7 s on 4 vCPUs (AMD EPYC).", "Our DFT code, r²SCAN single point, 11 runs (10 atoms): from 9 s (64 k-points, spin-polarised) to 52 s (576 k-points, spin-polarised) on 4 vCPUs (AMD EPYC), summing to 4.3 min.", "Our DFT code, r²SCAN single point, 26 runs (spin-polarised): from 10 s (20 atoms, 128 k-points, light settings) to 1.7 min (40 atoms, 144 k-points) on 16 vCPUs (AMD EPYC), summing to 8.7 min.", "Our DFT code, r²SCAN relaxation, 8 runs (spin-polarised): from 12 s (10 atoms, 288 k-points, 5 steps) to 1.7 min (40 atoms, 72 k-points, 5 steps) on 16 vCPUs (AMD EPYC), summing to 5.1 min.", "Our DFT code, r²SCAN single point, 2 runs (10 atoms, 256 k-points, spin-polarised, light settings): 37 to 40 s each on 4 vCPUs (AMD EPYC).", "Our DFT code, r²SCAN single point with band energies (10 atoms, 576 k-points, bands at 162 k-points, spin-polarised): 20 s on 16 vCPUs (AMD EPYC).", "Our DFT code, r²SCAN single point with density of states (10 atoms, 162 k-points, 1,296-point k-mesh for the density of states, spin-polarised): 14 s on 16 vCPUs (AMD EPYC).", "Our DFT code, r²SCAN+SOC single point with density of states (10 atoms, 162 k-points, 1,296-point k-mesh for the density of states): 38 s on 16 vCPUs (AMD EPYC).", "Together these used 4.4 vCPU-hours."]}}